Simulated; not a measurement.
{"formula": "BaAl4O7", "space_group": "Pmn2_1", "property": "surface energy and band edges", "of": {"face": "(1 0 0)", "termination": "half a plane of BaO, with Al at 1.52 Å beneath it as cut"}, "method": {"name": "r²SCAN on a slab, with HSE06 for the band edges that are marked so", "program": "dft", "known_error": "In our tests on ten faces, ionisation energies were on average 0.4 eV off in HSE06 and 0.8 in r²SCAN, and up to 1.1 and 1.7 too low (MgO), and seven faces' affinities 0.3 and 0.4 eV off on average, and up to 0.9 and 1.2; the surface energy is untested."}, "notes": ["The cut parts groups that share a corner in the crystal, and leaves the bridging O on only one of them. Such a face may bond again in a way that wasn't found, and lie much lower.", "The band edges are the crystal's own, and leave out the face's states in the gap.", "The cut leaves half of one plane on each side, and a face that ends in a whole plane can have very different values.", "The slab is bare and stoichiometric. A learned potential (PET-OMat) chose its cut and starting positions, from which r²SCAN relaxed it, with its middle held. A reconstruction may have been missed.", "The remaining notes are on the crystal's structure and ground state.", "The gap in r²SCAN is typically 20 to 30% too narrow, by our tests."], "caution": "The crystal's structure or ground state is in some doubt; see the notes after the results.", "structure": {"cell": {"a": 12.823, "b": 5.151, "c": 4.902}, "sites": [["Ba", "2a", 0, 0.1774, 0], ["Al", "4b", 0.1188, 0.6794, 0.4802], ["Al", "4b", 0.2495, 0.1781, 0.4708], ["O", "2a", 0, 0.7966, 0.3668], ["O", "4b", 0.1324, 0.735, 0.8288], ["O", "4b", 0.1365, 0.3515, 0.4076], ["O", "4b", 0.2232, 0.8641, 0.3259]], "relaxed_in": "r²SCAN", "starting_structure": "a calculated one from the Alexandria database", "slab": {"atoms": 96, "thickness_A": 25.6, "surface_cell": {"a": 5.15, "b": 9.8, "gamma": 90.0}}}, "values": {"surface_energy_J_per_m2": 1.5, "ionisation_energy_eV": 6.05, "electron_affinity_eV": 0.97, "ionisation_energy_hse06_eV": 6.83, "electron_affinity_hse06_eV": 0.77, "gap_at_face_eV": 3.27, "filled_surface_states_above_valence_top_eV": 1.28, "empty_surface_states_below_conduction_bottom_eV": 0.53, "tensile_surface_stress_averaged_over_directions_N_per_m": -1.0, "outer_atoms_move_out_from_slab_middle_A": {"O": 0.14, "Ba": -0.08}}, "ground_state": {"method": "r²SCAN", "program": "dft", "energy_above_hull_meV_per_atom": 38, "magnetic_order": "none"}, "notes_on_the_results": {"notes": ["The cut breaks 7.9 Ba–O (2.80 to 2.96 Å) and 4.0 Al–O (1.73 Å) bonds per nm², besides 7.9 Ba–O (3.44 to 3.51 Å) contacts, for the two new faces together.", "Another cut of this face gives 1.38 J/m², as the mean of its two sides.", "The remaining notes are on the crystal's structure and ground state.", "Another structure of this formula, one built by analogy with a form of SrAl₄O₇, in space group C2/c, lies 21 meV per atom below the crystal."]}, "run_times": {"this_property": ["The learned potential PET-OMat, first guess at the structure, which DFT may not use (24 atoms): 15 s on 4 vCPUs (AMD EPYC).", "The learned potential PET-OMat, screening and relaxations of candidate slabs, 4 runs (at most 128 atoms): from 1.9 min (1 face) to 17 min (13 faces) on 16 vCPUs (AMD EPYC), summing to 28 min.", "r²SCAN single point, 14 runs: from 11 s (24 atoms, 20 k-points, cell with vacuum) to 3.3 min (120 atoms, 40 k-points, cell with vacuum) on 16 vCPUs (AMD EPYC), summing to 11 min.", "r²SCAN single point, 8 runs: from 12 s (24 atoms, 9 k-points, cell with vacuum) to 33 s (48 atoms, 24 k-points) on 4 vCPUs (AMD EPYC), summing to 3.1 min.", "r²SCAN relaxation in a fixed cell, 10 runs (cell with vacuum): from 13 s (24 atoms, 16 k-points, 5 steps) to 97 s (120 atoms, 8 k-points, 8 steps) on 16 vCPUs (AMD EPYC), summing to 8.1 min.", "r²SCAN single point with band energies, 5 runs (cell with vacuum): from 48 s (72 atoms, 10 k-points, bands at 18 k-points) to 2.2 min (120 atoms, 10 k-points, bands at 18 k-points) on 16 vCPUs (AMD EPYC), summing to 6.6 min.", "r²SCAN single point with band energies, 2 runs (24 atoms, bands at 1 k-point): 12 s (18 k-points) and 16 s (30 k-points) on 4 vCPUs (AMD EPYC).", "HSE06 single point, 4 runs: from 12 s (24 atoms, 18 k-points) to 69 s (48 atoms, 6 k-points, cell with vacuum) on 16 vCPUs (AMD EPYC), summing to 2.4 min.", "Together these used 15 vCPU-hours.", "These runs were for 6 cuts of its faces together."]}}